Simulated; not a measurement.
{"subject": "Segregation of W in place of Mo to the (211) twin boundary of MoSi2 (C11b)", "series": ["Guests in place of Mo at the (211) twin boundary of MoSi2 (C11b), in which the guest changes", "W in place of Mo at the grain boundaries of MoSi2 (C11b), in which the boundary changes"], "method": "Plane-wave PAW r²SCAN, at a cutoff of 450 eV, with no spin–orbit coupling, zero-point energy or entropy. The periodic cell has 162 sites and one guest for every 0.85 nm² of the boundary, 8.4 Å from its images. Its size is fixed, and its second boundary, whose atoms are held, is 12.9 Å away. The learned potential PET-MAD proposed forms at the boundary from 29 starts. r²SCAN relaxed 3 of those forms, mostly the likeliest to be lowest. The perfect crystal, in a cell of 81 sites, was searched likewise. Throughout, the perfect crystal included, the guest replaces one Mo atom. It may prefer another sort of site, which isn't compared here. A guest beside a vacancy wasn't tried, and a large one may lie lower there. Relaxations ran to 0.015 eV/Å, looser than the program's default, on 4 k-points with a Gaussian smearing of 0.25 eV. Each energy is a single point on 27 k-points, at a smearing of 0.15 eV, with a search for lower electronic states, extrapolated to no smearing. In those the program solves a few k-points and interpolates to the rest, which isn't its default, and the search's trials take a coarser mesh. The other cells' meshes are about as dense. The other methods are such single points on r²SCAN's lowest structures, scaled to their own volume of MoSi2: PBEsol (330 eV, lengths × 0.9978) and RPBE (330 eV, lengths × 1.0101). Neighbours are an element's atoms up to 1.25 times as far as its nearest. A segregation energy is a form's energy less that of the guest's lowest form in the perfect crystal, so a negative one means that the boundary binds it. The perfect crystal's lowest form was also relaxed in r²SCAN in a cell of 432 sites. That changes its lowest energy by +0.00 eV in r²SCAN, +0.00 eV in PBEsol and +0.00 eV in RPBE, and the segregation energies count from there. Whether the guest would dissolve or precipitate isn't tested.", "known_errors": "In our tests on 6 cases in conducting compounds, twice the area moved the lowest segregation energy by 0.03 eV on average (3% of the mean size, and at most 0.05 eV), and the change in the work of separation by 0.02 eV on average (2% of the mean size, and at most 0.03 eV). Harder searches on other potentials found a form over 0.05 eV lower, in the bulk or at the boundary, in 1 of 20 random cases, and on the faces in 1 of 20. The wider cells were of NiAl, RuAl and TiN, the searches were in those, ZrN and TaN, and neither had a silicide or an antisite. In MoSi2 and WSi2 a defect's energy can converge slowly with the cell's size. So a weak binding's sign may differ at a lower coverage. ", "lab_check": "Too few measurements could be compared to pass or fail our segregation energies in conducting compounds. Against the only one, a loosely measured free energy in NiAl, r²SCAN bound the guest too strongly, by 438% of the measured size.", "clean_boundary": {"method": "r²SCAN", "crystal": "C11b", "disorientation_deg": 42.11, "energy_J_m2": 1.551, "excess_volume_A": 0.22, "work_of_separation_J_m2": 3.24, "roomiest_hole_radius_A": 2.23, "roomiest_hole_radius_in_the_bulk_A": 1.73, "repeat_in_coincidence_cells": 1, "found_by": "A search of 886 trials on interatomic potentials, ranked by the learned PET-MAD, varied the grains' slide, the boundary's number of atoms and its repeat, at the crystal's composition. r²SCAN relaxed the lowest candidates, and this is the lowest of those that ended soundly, or the simplest that ties with it."}, "in_the_perfect_crystal": [{"form": "in place of Mo", "r²SCAN": {"site_without_the_guest": {"neighbours": "10 Si at a mean 2.60 Å and 4 Mo at a mean 3.20 Å", "Voronoi_volume_A3": 13.3}, "guest_to_neighbours_A": {"Si": [2.61, 2.61, 2.61, 2.61, 2.61, 2.61, 2.61, 2.61, 2.62, 2.62], "Mo": [3.2, 3.2, 3.2, 3.2]}, "guest_Voronoi_volume_A3": 13.3, "largest_move_of_the_host_A": 0.0, "guest_Bader_charge_e": 0.07}}], "at_the_boundary": [{"form": "in place of Mo, 1.6 Å from the plane", "such_places_per_nm2": 7.03, "r²SCAN": {"site_without_the_guest": {"neighbours": "9 Si at a mean 2.59 Å and 4 Mo at a mean 3.20 Å", "Voronoi_volume_A3": 14.0}, "guest_to_neighbours_A": {"Si": [2.49, 2.56, 2.58, 2.59, 2.61, 2.62, 2.62, 2.62, 2.64], "Mo": [3.13, 3.15, 3.21, 3.33]}, "guest_Voronoi_volume_A3": 14.1, "largest_move_of_the_host_A": 0.01, "guest_Bader_charge_e": 0.12, "segregation_energy_eV": 0.0}}, {"form": "in place of Mo, on the plane (the roomiest site)", "such_places_per_nm2": 3.51, "r²SCAN": {"site_without_the_guest": {"neighbours": "10 Si at a mean 2.65 Å and 4 Mo at a mean 3.29 Å", "Voronoi_volume_A3": 14.4}, "guest_to_neighbours_A": {"Si": [2.47, 2.51, 2.65, 2.65, 2.67, 2.67, 2.68, 2.74, 2.74, 2.77], "Mo": [3.26, 3.27, 3.32, 3.32]}, "guest_Voronoi_volume_A3": 14.4, "largest_move_of_the_host_A": 0.01, "guest_Bader_charge_e": 0.15, "segregation_energy_eV": 0.01}}, {"form": "in place of Mo, 2.9 Å from the plane (the tightest site)", "such_places_per_nm2": 7.03, "r²SCAN": {"site_without_the_guest": {"neighbours": "9 Si at a mean 2.59 Å and 4 Mo at a mean 3.21 Å", "Voronoi_volume_A3": 13.7}, "guest_to_neighbours_A": {"Si": [2.48, 2.57, 2.58, 2.59, 2.6, 2.61, 2.62, 2.62, 2.62], "Mo": [3.19, 3.2, 3.21, 3.27]}, "guest_Voronoi_volume_A3": 13.8, "largest_move_of_the_host_A": 0.01, "guest_Bader_charge_e": 0.08, "segregation_energy_eV": 0.03}}], "lowest_form": {"segregation_energy_eV": {"r²SCAN": 0.0, "PBEsol": -0.01, "RPBE": 0.0}, "agreement": "In r²SCAN, PBEsol and RPBE the value is within 0.05 eV of zero."}, "cohesion": {"method": "The cell is parted at the weakest cut that was found for the clean boundary (others may be as weak) by 13 Å of vacuum, with a dipole correction, and relaxed. The change in the work of separation is the guest's energy on the faces less that in its lowest form at the boundary (Rice and Wang's measure), so a positive one strengthens it and a negative one embrittles it. This is ideal brittle parting, with no plasticity, and it matters only as far as the guest gathers there. r²SCAN relaxed 2 of the potential's forms on the faces.", "lab_check": "Too few measurements could be compared to pass or fail our changes to cohesion in conducting compounds. r²SCAN had the right sign for 0 of 2 guests that mechanical tests find to strengthen NiAl's boundaries, or for 2 of 2 with the guest left where the cut finds it. No other compound was checked.", "with_the_guest_in_its_lowest_form_on_or_just_under_either_face": {"form": "in place of Mo, 1.8 Å beneath the outermost plane of a face that ends in Mo and Si", "r²SCAN": {"site_without_the_guest": {"neighbours": "9 Si at a mean 2.60 Å and 3 Mo at a mean 3.19 Å", "Voronoi_volume_A3": 15.2}, "guest_to_neighbours_A": {"Si": [2.55, 2.57, 2.58, 2.59, 2.6, 2.6, 2.61, 2.62, 2.68], "Mo": [3.17, 3.17, 3.21]}, "guest_Voronoi_volume_A3": 15.1, "largest_move_of_the_host_A": 0.02, "guest_Bader_charge_e": 0.11, "change_in_work_function_eV": -0.01, "segregation_energy_eV": 0.01}, "change_in_work_of_separation_eV_per_guest": {"r²SCAN": 0.01, "PBEsol": 0.0, "RPBE": 0.0}, "at_this_coverage": {"r²SCAN": {"J_m2": 0.0, "percent_of_the_clean_work": 0.1}}, "agreement": "In r²SCAN, PBEsol and RPBE the value is within 0.05 eV of zero."}, "with_the_guest_left_where_that_cut_finds_it": "the same form"}, "structure": {"about": "The lowest form at the boundary, relaxed in r²SCAN, in Å, from the guest outwards. The boundary is normal to z.", "cell": [[9.307, 3.974, 0.0], [-2.864, 7.948, 0.0], [0.0, 0.0, 25.791]], "atoms": "W 0.00 0.00 0.00; Si -0.98 1.67 1.57; Si 0.72 0.90 -2.29; Si -2.15 -1.37 -0.43; Si 0.75 -1.63 -1.86; Si 0.04 -2.59 0.34; Si 2.19 1.39 0.34; Si 1.83 -1.02 1.57; Si -2.17 1.16 -0.88; Si 0.00 2.60 -0.43; Mo -0.01 0.00 3.13; Mo -1.42 -0.50 -2.77; Mo 2.88 -0.24 -1.38; Mo -2.93 0.19 1.56; Si 2.18 1.39 2.79; Si 0.03 -2.59 2.79; Si -1.43 -3.08 -2.29; Si 2.84 -2.81 -0.88; Si -1.42 2.07 -3.27; Si 2.90 2.34 -1.86; Si -3.12 -2.30 1.56; Si -2.15 -1.37 3.55; Si 0.00 2.60 3.56; Mo 1.44 -0.76 -4.19; Mo 0.74 -4.21 -1.38; Mo -4.28 -0.24 -1.38; Mo 0.73 3.48 -2.77; Mo 4.22 0.19 1.56; Mo 2.14 3.97 -0.01; Mo -0.79 4.17 1.56; Mo -2.15 -3.97 0.00; Si -3.18 2.95 1.56; Si -2.18 1.16 4.01; Si 4.04 -2.30 1.56; Si -0.70 -2.16 -4.65; Si -4.98 1.39 0.34; Si -3.58 0.63 -3.69; Si -0.71 0.37 -5.12; Si 3.58 0.63 -3.69; Si 1.44 -3.34 -3.69; Si 3.98 2.95 1.56; Si -3.56 -1.91 -3.27; Si 1.44 1.82 -4.66; Si -4.26 2.34 -1.86; Si 5.02 -1.37 -0.43; Si 3.60 -1.91 -3.27; Si -4.32 -2.81 -0.88; Si 0.74 -1.63 4.99; Mo 2.88 -0.24 4.50; Mo 2.14 3.97 3.13; Mo -2.16 -3.97 3.13; Si 0.71 0.89 5.41; Si 2.83 -2.81 4.01; Si -4.98 1.39 2.78; Mo -1.43 -0.50 5.89; Si 2.87 4.87 -2.29; Mo 0.73 -4.22 4.51; Si 2.89 2.34 4.98; Mo -4.28 -0.24 4.50; Si 5.01 -1.37 3.55; Mo -2.85 -1.02 -5.58; Mo -0.70 2.95 -5.58; Mo -3.57 -4.47 -2.77; Mo -0.71 -4.74 -4.19; Mo 3.59 3.21 -4.19; Si -1.43 -3.08 5.41; Si -4.33 -2.81 4.01; Si 2.15 0.13 -6.51; Si -1.42 2.06 6.39; Si 1.44 4.35 -5.12; Mo 0.72 3.47 5.89; Si -2.86 -3.60 -5.12; Si 2.16 -2.41 -6.08; Si -2.85 1.56 -6.08; Si -4.27 2.34 4.98; Mo 0.01 -1.28 -7.00; Mo 4.31 -1.02 -5.58; Mo 1.43 -0.76 7.31; Si 0.00 -3.85 -6.51; Si -3.57 -1.91 6.39; Si 3.59 -1.91 6.39; Si -5.72 1.82 -4.65; Si 0.02 1.29 -7.49; Si 4.31 1.56 -6.08; Si 3.58 0.63 6.81; Si -3.58 0.63 6.81; Si 1.43 -3.35 6.81; Mo 2.16 2.69 -7.00; Si 2.86 4.87 5.41; Si -0.71 -2.16 7.78; Si 1.44 1.81 7.78; Si -2.16 -0.15 -7.91; Si -5.01 0.13 -6.51; Mo -3.58 -4.47 5.89; Si -2.13 -2.68 -7.49; Si -0.71 0.37 8.24; Mo -0.71 -4.74 7.31; Mo 3.58 3.21 7.31; Si -0.02 3.82 -7.91; Mo -2.15 2.43 -8.39; Mo 2.86 -1.54 -8.39; Mo -2.14 -5.26 -7.00; Mo -2.86 -1.02 8.71; Mo -0.71 2.95 8.71; Si 5.00 -0.15 -7.91; Si 0.73 -0.41 -9.34; Si 0.76 -2.94 -8.89; Si 2.16 5.27 -7.49; Si 2.91 1.03 -8.89; Si 1.44 4.35 8.24; Si -2.86 -3.60 8.24; Mo -4.30 -1.54 -8.39; Si 2.16 -2.41 9.20; Si -2.85 1.56 9.20; Mo 4.30 -1.02 8.71; Si -5.72 1.81 7.78; Si 2.15 0.12 9.63; Si -4.25 1.03 -8.89; Mo -1.41 -1.78 -9.77; Mo 0.74 2.19 -9.77; Mo 0.01 -1.29 10.13; Si -1.45 0.80 -10.11; Si 4.31 1.56 9.20; Si 0.00 -3.85 9.63; Si 2.88 3.56 -9.34; Si -1.42 -4.39 -9.34; Si 0.01 1.29 10.61; Mo 2.15 2.69 10.13; Si -5.01 0.12 9.63; Si -2.13 -2.68 10.61; Si -3.60 -3.17 -10.11; Si 0.70 4.77 -10.11; Si -2.17 -0.15 11.03; Si 1.71 0.52 -11.33; Mo 5.75 -1.78 -9.77; Mo 1.52 -1.98 -11.33; Mo -2.14 -5.26 10.13; Si -0.02 3.82 11.03; Si -3.25 -0.76 -11.33; Si -1.10 3.21 -11.33; Si -0.44 -3.45 -11.33; Mo -2.15 2.43 11.51; Mo 2.86 -1.54 11.51; Si 3.91 -0.76 -11.33; Mo -3.49 2.00 -11.33; Si 2.16 5.27 10.61; Mo 3.67 2.00 -11.33; Si 4.99 -0.15 11.03; Mo -4.30 -1.54 11.51; Si 0.76 -2.94 12.01; Si 2.90 1.03 12.01; Si 0.73 -0.41 12.47; Si -5.45 0.52 -11.33; Si -1.45 0.80 -12.56; Si -4.25 1.03 12.01; Mo -1.41 -1.78 12.89; Mo 0.74 2.19 12.89; Si 2.88 3.56 12.47; Si -1.42 -4.39 12.47; Si -3.60 -3.17 -12.56; Si 0.70 4.77 -12.56; Mo 5.75 -1.78 12.89"}, "run_times": ["relaxations with the learned potential PET-MAD, which propose the guest's sites, 3 runs (81 to 162 atoms): 71 to 173 s each on 16 vCPUs (AMD EPYC, Intel Xeon).", "r²SCAN relaxation, 12 runs (81 to 162 atoms): 30 to 388 s each on 8 vCPUs (AMD EPYC, AMD EPYC 9755, Intel Xeon).", "r²SCAN single point, with a search for lower electronic states, in the DFT code, 4 runs (81 atoms): 231 to 379 s each on 8 vCPUs (AMD EPYC, Intel Xeon).", "PBEsol stresses of the perfect crystal, for its lattice, in the DFT code (3 atoms): 20 s on 16 vCPUs (AMD EPYC).", "PBEsol single point, with a search for lower electronic states, in the DFT code, 4 runs (81 atoms): 114 to 135 s each on 8 vCPUs (AMD EPYC).", "RPBE stresses of the perfect crystal, for its lattice, in the DFT code (3 atoms): 19 s on 16 vCPUs (AMD EPYC).", "RPBE single point, with a search for lower electronic states, in the DFT code, 4 runs (81 atoms): 134 to 200 s each on 8 vCPUs (AMD EPYC, Intel Xeon).", "r²SCAN single point, with a search for lower electronic states, in the DFT code, 2 runs (162 atoms): 27 to 47 s each on one H200.", "r²SCAN single point, with a search for lower electronic states, in the DFT code, 5 runs (162 to 432 atoms): 33 to 69 s each on one H100.", "PBEsol single point, with a search for lower electronic states, in the DFT code, 4 runs (162 to 432 atoms): 18 to 32 s each on one H100.", "PBEsol single point, with a search for lower electronic states, in the DFT code, 2 runs (162 atoms): 234 to 361 s each on 16 vCPUs (Intel Xeon, Intel Xeon 6975P-C).", "RPBE single point, with a search for lower electronic states, in the DFT code, 4 runs (162 to 432 atoms): 22 to 31 s each on one H100.", "RPBE single point, with a search for lower electronic states, in the DFT code, 2 runs (162 atoms): 369 to 504 s each on 16 vCPUs (AMD EPYC, Intel Xeon).", "r²SCAN single point, with a search for lower electronic states, in the DFT code (162 atoms): 706 s on 16 vCPUs (AMD EPYC).", "rev-vdW-DF2 stresses of the perfect crystal, for its lattice, in the DFT code (3 atoms): 36 s on 16 vCPUs (Intel Xeon).", "rev-vdW-DF2 single point, with a search for lower electronic states, in the DFT code, 2 runs (81 atoms): 184 to 227 s each on 8 vCPUs (AMD EPYC, Intel Xeon).", "r²SCAN relaxation (432 atoms): 14 s on one H100.", "rev-vdW-DF2 single point, with a search for lower electronic states, in the DFT code, 2 runs (432 atoms): 32 to 33 s each on one H100."]}